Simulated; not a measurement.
{"formula": "MgPd5As", "space_group": "P4/mmm", "property": "surface energy and work function", "of": {"face": "(1 1 2)", "termination": "2 Pd, with MgPdAs at 0.15 Å beneath it as cut"}, "method": {"name": "r²SCAN on a slab", "program": "dft", "known_error": "In our r²SCAN tests, work functions were 0.2 eV too low on average and up to 0.7 (37 faces of 16 crystals), and five elements' mean surface energies within 21% of measurement; compounds' are untested."}, "notes": ["The surface stress is rough: in our test on one face of a metal, it went from 0.8 to 1.9 N/m with the mesh and the thickness.", "The cut breaks 19.9 Pd–Pd (2.81 to 3.00 Å), 11.9 Mg–Pd (2.81 Å) and 7.9 Pd–As (2.49 Å) bonds per nm², for the two new faces together.", "The slab is bare and stoichiometric. A learned potential (PET-OMat) chose its cut and starting positions, from which r²SCAN relaxed it. A reconstruction may have been missed, and no other thickness was tried."], "values": {"surface_energy_J_per_m2": 1.33, "work_function_eV": 4.74, "tensile_surface_stress_averaged_over_directions_N_per_m": 1.5, "outer_atoms_move_out_from_slab_middle_A": {"Pd": -0.07}}, "structure": {"cell": {"a": 3.972, "c": 6.982}, "sites": [["Mg", "1a", 0, 0, 0], ["Pd", "1c", 0.5, 0.5, 0], ["Pd", "4i", 0, 0.5, 0.285], ["As", "1d", 0.5, 0.5, 0.5]], "relaxed_in": "r²SCAN", "starting_structure": "a calculated one from the Alexandria database", "slab": {"atoms": 35, "thickness_A": 10.9, "surface_cell": {"a": 5.62, "b": 8.96, "gamma": 90.0}}}, "ground_state": {"method": "r²SCAN", "program": "dft", "energy_above_hull_meV_per_atom": 0, "magnetic_order": "none"}, "run_times": {"this_property": ["The learned potential PET-OMat, first guess at the structure, which DFT may not use (7 atoms): 11 s on 4 vCPUs (AMD EPYC).", "The learned potential PET-OMat, screening and relaxations of candidate slabs, 3 runs (at most 112 atoms): from 33 s (1 face) to 2.5 min (13 faces) on 16 vCPUs, summing to 3.7 min.", "r²SCAN relaxation in a fixed cell, 5 runs (cell with vacuum): from 12 s (14 atoms, 100 k-points, 4 steps) to 86 s (56 atoms, 30 k-points, 4 steps) on 16 vCPUs (AMD EPYC), summing to 3.5 min.", "r²SCAN single point, 6 runs: from 18 s (28 atoms, 100 k-points, cell with vacuum) to 89 s (56 atoms, 56 k-points, cell with vacuum) on 16 vCPUs (AMD EPYC), summing to 4.3 min.", "r²SCAN single point, 4 runs: from 30 s (7 atoms, 1,960 k-points) to 71 s (7 atoms, 2,100 k-points) on 4 vCPUs (AMD EPYC), summing to 3.5 min.", "Together these used 3.3 vCPU-hours.", "These runs were for 5 cuts of its faces together."]}}